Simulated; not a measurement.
{"formula": "Pb3(AsO4)2", "space_group": "R-3m", "property": "spin–orbit splittings at the band edges", "method": {"name": "r²SCAN with spin–orbit coupling", "program": "dft", "known_error": "In our tests on 11 semiconductors with no atom heavier than tellurium, r²SCAN's split-off energies were typically 5% under the measured ones (in Carrier and Wei, arXiv:cond-mat/0403409), while its gaps are usually too narrow, and its spin splittings have had only one test against measurement (Sakano et al., arXiv:1205.3005)."}, "notes": ["The bands, and so the gap, were made self-consistent with spin–orbit coupling, with no atom moved.", "The crystal has an inversion, which with time reversal keeps every level twofold, so no band's spins are split.", "Coordinates of k are in the reciprocal axes of the conventional cell.", "The remaining notes are on the crystal's structure and ground state.", "The gap in r²SCAN is typically 20 to 30% too narrow, by our tests.", "With spin–orbit coupling a gap in r²SCAN is usually too narrow, so it needn't be nearer the real one than the gap without."], "structure": {"cell": {"a": 5.658, "c": 20.4}, "sites": [["Pb", "3a", 0, 0, 0], ["Pb", "6c", 0, 0, 0.2069], ["As", "6c", 0, 0, 0.4044], ["O", "6c", 0, 0, 0.3219], ["O", "18h", 0.1703, 0.8297, 0.0989]], "relaxed_in": "r²SCAN", "starting_structure": "a calculated one from the Materials Cloud three-dimensional crystals database, as copied in the data set Massive Atomic Diversity"}, "values": {"r²SCAN_gap_without_the_coupling_eV": 3.52, "r²SCAN_gap_with_the_coupling_eV": 3.13, "valence_top_at": "zone-boundary point k = (0, 0.5, 1)", "conduction_bottom_at": "near k = (0, 0.44, 0.31)", "valence_spin_splitting_meV": 0, "valence_spin_splitting_coefficient_α_eV_Å": 0, "conduction_spin_splitting_meV": 0, "conduction_spin_splitting_coefficient_α_eV_Å": 0}, "ground_state": {"method": "r²SCAN", "program": "dft", "energy_above_hull_meV_per_atom": 22, "magnetic_order": "none"}, "notes_on_the_results": {"notes": ["Without the coupling, neither edge is a threefold level that lies clear of the other bands, so no split-off energy is given.", "The remaining notes are on the crystal's structure and ground state.", "The crystal lies 22 meV per atom above another structure of this formula, a measured one (COD 8103732) in space group P2_1/c."]}, "run_times": {"this_property": ["r²SCAN+SOC single point with band energies (13 atoms, 4×4×4 k-mesh, with a search for the band edges over many further k-points): 12 s on 16 vCPUs (AMD EPYC)."]}}